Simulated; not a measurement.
{"formula": "Li6NBr3", "space_group": "Ibca", "property": "point defect", "of": {"defect": "C on N's site", "site": ["N", "8a", 0, 0, 0]}, "method": {"name": "HSE06 supercell at one k-point, with the atoms held where r²SCAN left them after a search in PBEsol, and corrected for its size", "program": "VASP 6.6.1, with our DFT code for the band gap and the permittivities, and pydefect 0.10.1 for the correction"}, "notes": ["Charges from +1 to −1 were calculated, in a supercell of 80 atoms whose images lie 11.4 Å apart. There, at one mean-value k-point, away from Γ, VASP relaxed twelve defect structures with PBEsol, and then, with r²SCAN, the best at each charge that the defect held. A relaxation stops, often at its first step in the second functional, once it is predicted to gain under 4 meV more in the first or 8 meV in the second, and that gain is counted. One that runs out of steps may have up to 50 meV left. The size correction (after Kumagai and Oba) uses a static permittivity of 8.0 to 8.2 by axis. Of two sites it is on the one that is lowest at a charge of −1, by 0.15 eV in PBEsol. Its other charges were started only there, and on another site its levels may differ.", "Each charge's spin was chosen at a k-point that splits degenerate levels, and in PBEsol unless another came close there, so a higher one may be the true one. Only the nearest neighbours are listed, so longer bonds may be left out.", "The remaining notes are on the crystal's structure and ground state.", "The gap in r²SCAN is typically 20 to 30% too narrow, by our tests."], "caution": "Some of these results are doubtful; see the notes after them.", "values": {"host_band_gap_eV": 3.49, "stable_charges": [1, 0, -1], "transition_levels": [{"charges": "+1/0", "above_valence_band_eV": 1.22, "below_conduction_band_eV": 2.26}, {"charges": "0/-1", "above_valence_band_eV": 2.57, "below_conduction_band_eV": 0.92}]}, "structure": {"cell": {"a": 11.409, "b": 11.508, "c": 22.569}, "sites": [["Li", "16f", 0.0649, 0.1058, 0.0578], ["Li", "16f", 0.1066, 0.1114, 0.4646], ["Li", "16f", 0.1123, 0.0667, 0.9465], ["Li", "16f", 0.1358, 0.142, 0.2191], ["Li", "16f", 0.1462, 0.1792, 0.8067], ["Li", "16f", 0.1839, 0.1442, 0.6934], ["N", "8a", 0, 0, 0], ["N", "8b", 0.25, 0.25, 0.25], ["Br", "8c", 0.4713, 0, 0.25], ["Br", "8d", 0.25, 0.2306, 0], ["Br", "8e", 0, 0.25, 0.1368], ["Br", "8e", 0, 0.25, 0.3857], ["Br", "16f", 0.231, 0.0102, 0.127]], "relaxed_in": "r²SCAN", "starting_structure": "a calculated one from the Materials Project"}, "ground_state": {"method": "r²SCAN", "program": "our DFT code", "energy_above_hull_meV_per_atom": 8, "magnetic_order": "none"}, "notes_on_the_results": {"notes": ["VASP then ran HSE06 on three of the defect's structures and on the perfect cell, with the atoms held. Those are the states that were stable in r²SCAN or might become so, and the hybrid hasn't tested any other charge. The valence-band top is the perfect cell's highest level, moved by r²SCAN's step from its k-point to the true top, and the gap of 3.5 eV is HSE06's by our DFT code.", "As the Fermi level rises through the gap, the defect's charge goes from +1 to 0, then −1. (+1/0) lies 1.22 eV above the valence-band top and 2.26 eV below the conduction-band bottom. (0/−1) lies 2.57 eV above the valence-band top and 0.92 eV below the conduction-band bottom.", "Counting from the valence-band top, the study from r²SCAN's energies, in the same gap, has (+1/0) at 1.23 eV; (0/−1) at 2.60 eV.", "At a charge of −1, it has 6 Li at 2.00 Å, where N had 6 Li at 1.93 Å. At a charge of 0, with one unpaired electron and 76% of the atoms' spin on one C, it has 6 Li at 2.06 to 2.10 Å, where N had 6 Li at 1.93 Å. At a charge of +1, with two unpaired electrons and 78% of the atoms' spin on one C, it has 6 Li at 2.15 to 2.26 Å, where N had 6 Li at 1.93 Å.", "HSE06 often makes so wide a gap too narrow, by a few tenths of an eV or, in the widest, by over 2 eV, so levels may lie further from one edge or both than is given, and one just inside the true gap may be missed."], "on_the_method": {"known_error": "Only two deep acceptors' levels were checked, which were 0.06 and 0.13 eV deeper than measured."}}, "run_times": {"this_property": ["Our DFT code, r²SCAN single point (80 atoms, 9 k-points): 12 s on 16 vCPUs (AMD EPYC).", "Our DFT code, HSE06 single point (80 atoms, 4 k-points): 5.3 min on 32 vCPUs (AMD EPYC).", "Our DFT code, r²SCAN single point with band energies (80 atoms, 16 k-points, bands at 4 k-points): 20 s on 16 vCPUs (AMD EPYC).", "Our DFT code, r²SCAN DFPT Γ-point phonons, permittivity and Born charges with their ground state (80 atoms, 16 k-points, further k-points of its own for the field's response): 9.6 min on 16 vCPUs (AMD EPYC).", "pydefect, finite-size charge corrections, 13 runs: 2 to 4 s each on 4 vCPUs, summing to 34 s.", "Its runs, timed or not, include those on the perfect crystal, and the semilocal search for the defect's structures."]}}